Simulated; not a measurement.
{"formula": "LiEuLuS3", "space_group": "C2/m", "property": "orbital make-up of the electronic states", "method": {"name": "r²SCAN, with Löwdin's projections of the states", "program": "our DFT code", "known_error": "In our tests on 61 crystals, our DFT code and VASP agreed within 0.05 eV on a centre and 1 point on a share nine times in ten, but another choice of orbitals often changes a share by 10 to 60% of itself, and typically moves a centre by 0.1 eV, or by 0.3 for an early metal's d and 0.7 for a metal's p."}, "notes": ["Our DFT code projects the states on free atoms' orbitals, made orthogonal by Löwdin's method, and our own script averages over energy, so counts and shares are approximate.", "A shell's centre is the mean energy of the middle 80% of its filled states, over all its element's atoms, and its marks are the means around their 10% and 90% points. Its count includes its share of the bonds, so a formally empty shell has one too.", "Energies are from the Fermi level, and states are counted down to −12 eV, or −17 for Eu 5d, Lu 5d and S 3p. A shell may have gaps between its marks, so its centre is a mean and needn't be a level. Weight in a distant band can pull a mark far out, and the centre too.", "Densities of states are of both spins, and are converged to about 5%, except beside narrow peaks and in dips. Those at the Fermi level are averaged over about 0.1 eV, so beside a steep edge they take in its tail.", "The rest of the states lies in shells that aren't named, such as most elements' outer s, or in no orbital, as between the atoms. Most metals' empty p shells aren't projected on, so their neighbours' counts and shares take in part of that weight.", "The d shells of Eu and Lu are wide enough to take in part of the neighbours' states, so their weight in the filled states and at the Fermi level can be too high.", "r²SCAN puts Lu's filled 4f levels too high, so their centre is too shallow.", "These states are calculated without spin–orbit coupling, which would split Eu 4f and Lu 4f.", "The remaining notes are on the crystal's structure and ground state.", "r²SCAN can make the volume of a compound of divalent Eu 5% too small.", "r²SCAN can choose the wrong magnetic order in a metal."], "caution": "Some of these results are doubtful; see the notes after them.", "values": {"filled_shells": {"Eu 5d": {"electrons_per_atom": 1.4, "centre_eV": null, "lower_mark_eV": null, "upper_mark_eV": -2.5}, "Eu 4f": {"electrons_per_atom": 6.9, "centre_eV": -0.18, "lower_mark_eV": -0.3, "upper_mark_eV": -0.1}, "Lu 5d": {"electrons_per_atom": 1.9, "centre_eV": null, "lower_mark_eV": null, "upper_mark_eV": -3.1}, "Lu 4f": {"electrons_per_atom": 14.0, "centre_eV": -5.94, "lower_mark_eV": -6.0, "upper_mark_eV": -5.8}, "S 3p": {"electrons_per_atom": 4.8, "centre_eV": -4.07, "lower_mark_eV": -5.6, "upper_mark_eV": -2.8}}, "states_at_the_fermi_level_per_eV_per_atom": 0.23, "mean_states_per_eV_per_atom_in_ranges_from_the_fermi_level": {"−1.5 to 0 eV": 0.78, "−0.3 to 0 eV": 3.77, "0 to 0.3 eV": 0.054, "0 to 1.5 eV": 0.19}, "shares_at_the_fermi_level_percent": {"Eu 4f": 95, "S 3p": 2, "Eu 5d": 1, "Lu 5d": 1, "the rest": 1}, "states_at_the_fermi_level_per_eV_per_atom_of_its_element": {"Eu 5d": 0.019, "Eu 4f": 1.29, "Lu 5d": 0.018, "Lu 4f": 0.0, "S 3p": 0.009}}, "structure": {"cell": {"a": 16.602, "b": 3.868, "c": 8.144, "beta": 104.18}, "sites": [["Li", "4i", 0.0025, 0, 0.6991], ["Eu", "4i", 0.3648, 0, 0.934], ["Lu", "4i", 0.3342, 0, 0.4127], ["S", "2a", 0, 0, 0], ["S", "2d", 0, 0.5, 0.5], ["S", "4i", 0.1681, 0, 0.3582], ["S", "4i", 0.1749, 0, 0.8149]], "relaxed_in": "r²SCAN", "starting_structure": "a calculated one from the Open Quantum Materials Database"}, "ground_state": {"method": "r²SCAN", "program": "our DFT code", "energy_above_hull_meV_per_atom": 11, "magnetic_order": "antiferromagnetic", "kind_of_order_is_decided_in_this_method": false}, "notes_on_the_results": {"notes": ["Part of Eu 5d lies far down, among the s bands, which pull its lower mark down to −13.7 eV, and can pull its centre too, which comes out at −5.70 eV, so neither is given as a value.", "Part of Lu 5d lies far down, among the s bands, which pull its lower mark down to −13.9 eV, and can pull its centre too, which comes out at −5.78 eV, so neither is given as a value.", "Averaged over about 0.1 eV, the curve that gives the ranges' means has 0.971 at its own Fermi level, so the figures at the Fermi level depend much on how the states are smeared and sampled.", "Within 1.5 eV of the Fermi level the density of states, per eV and atom and averaged over about 0.1 eV, is highest (4.65) at −0.20 eV. It stays above half of that from −0.28 to −0.08 eV. Unaveraged, it is under 0.002, as in a gap or a very light band, from about −2.21 to −0.46 eV.", "The remaining notes are on the crystal's structure and ground state.", "The magnetic order is undecided, since the lowest states are too close to rank with confidence.", "r²SCAN puts europium's filled 4f states too high, which often closes a gap. In that functional the crystal's electrons nearly fill whole bands, so the real one may well be a semiconductor."]}, "run_times": {"this_property": ["Our DFT code, r²SCAN single point with density of states (24 atoms, 300 k-points, 1,620-point k-mesh for the density of states, spin-polarised): 10 min on 16 vCPUs (Intel Xeon)."]}}